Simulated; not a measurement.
{"formula": "PbI2", "space_group": "R-3m", "property": "Seebeck coefficient against doping and temperature", "of": {"carriers": "electrons"}, "method": {"name": "Boltzmann equation at a constant relaxation time, on r²SCAN's bands with spin–orbit coupling and without rVV10", "program": "The DFT code and BoltzTraP2 26.3.1", "known_error": "In our only tests with gaps over 1 eV in r²SCAN, on three oxides and TiCoSb, whose gaps reach 2.2 eV, it fell short of all 14 measured coefficients, typically by a third."}, "notes": ["BoltzTraP2 interpolated the bands from 140 k-points that symmetry leaves distinct, and misses further points near the edges by about 1 meV.", "Each mass is that of one parabolic band with as many electrons and the same conductivity or Seebeck coefficient.", "While one sign of carrier conducts, the coefficient depends on how the relaxation time changes with energy, and not on its length. The second set of values has scattering in proportion to the density of states, which in doped crystals missed measurements by more, nearly always falling short, and sometimes had the wrong sign.", "The highest power factor is sought among the dopings of 10¹⁷ to 10²¹ per cm³ that give the coefficient the carriers' own sign, and leave the Fermi level within 0.5 eV of the gap.", "Doping only moves the Fermi level in the static crystal's bands, which is crude at 10²¹ per cm³. Phonon drag and polarons are left out, and whether the crystal can be so doped or so heated isn't calculated.", "The remaining notes are on the crystal's structure and ground state.", "Without spin–orbit coupling, the gap in r²SCAN+rVV10 of a halide of Tl or Pb is typically about 10% too narrow.", "With spin–orbit coupling a gap in r²SCAN+rVV10 is usually too narrow, so it needn't be nearer the real one than the gap without."], "caution": "Some of these results are doubtful; see the notes after them.", "structure": {"cell": {"a": 4.561, "c": 21.282}, "sites": [["Pb", "3a", 0, 0, 0], ["I", "6c", 0, 0, 0.245]], "relaxed_in": "r²SCAN+rVV10", "starting_structure": "a measured one from the Crystallography Open Database"}, "values": {"net_doping_per_cm3": [1e+18, 1e+19, 1e+20, 1e+21], "seebeck_coefficient_microvolt_per_K": {"300 K": [-458, -266, -108, -17], "600 K": [-554, -357, -171, -36], "900 K": [-602, -404, -212, -56]}, "seebeck_coefficient_with_scattering_by_density_of_states_microvolt_per_K": {"300 K": [-383, -194, -67, -2], "600 K": [-492, -297, -128, -8], "900 K": [-551, -354, -169, -18]}, "seebeck_coefficient_by_axis_microvolt_per_K": {"a": {"300 K": [-460, -268, -109, -16], "600 K": [-555, -358, -171, -34], "900 K": [-602, -404, -211, -53]}, "c": {"300 K": [-396, -199, -4, -84], "600 K": [-471, -274, -96, -147], "900 K": [-587, -393, -243, -191]}}, "conductivity_over_relaxation_time_1e18_per_ohm_m_s": {"300 K": [0.059, 0.58, 5.0, 29], "600 K": [0.049, 0.49, 4.5, 28], "900 K": [0.043, 0.43, 4.1, 27]}, "conductivity_over_relaxation_time_by_axis_1e18_per_ohm_m_s": {"a": {"300 K": [0.087, 0.85, 7.5, 43], "600 K": [0.073, 0.73, 6.7, 41], "900 K": [0.064, 0.64, 6.0, 40]}, "c": {"300 K": [0.0044, 0.04, 0.15, 1.3], "600 K": [0.0019, 0.018, 0.11, 1.5], "900 K": [0.0013, 0.013, 0.1, 1.8]}}, "undoped_seebeck_coefficient_microvolt_per_K": {"900 K": -376}, "undoped_seebeck_coefficient_with_scattering_by_density_of_states_microvolt_per_K": {"900 K": -692}, "undoped_seebeck_coefficient_by_axis_microvolt_per_K": {"a": {"900 K": -585}, "c": {"900 K": 1161}}, "undoped_conductivity_over_relaxation_time_1e18_per_ohm_m_s": {"900 K": 0.00011}, "undoped_conductivity_over_relaxation_time_by_axis_1e18_per_ohm_m_s": {"a": {"900 K": 0.00014}, "c": {"900 K": 3.9e-05}}, "undoped_carriers_of_each_sign_per_cm3": {"900 K": 1700000000000000.0}, "fermi_level_above_the_conduction_band_bottom_eV": {"300 K": [-0.07, -0.01, 0.09, 0.38], "600 K": [-0.21, -0.08, 0.06, 0.38], "900 K": [-0.36, -0.18, 0.02, 0.36]}, "conductivity_mass_in_electron_masses": {"300 K": [0.47, 0.48, 0.56, 0.98], "600 K": [0.57, 0.58, 0.62, 1.0], "900 K": [0.65, 0.66, 0.7, 1.0]}, "seebeck_mass_in_electron_masses": {"300 K": [0.76, 0.78, 0.85, 0.58], "600 K": [0.8, 0.8, 0.8, 0.61], "900 K": [0.77, 0.77, 0.76, 0.64]}, "highest_power_factor_over_relaxation_time_1e10_W_per_m_K2_s": {"300 K": 6.1, "600 K": 13, "900 K": 19}, "doping_at_that_power_factor_per_cm3": {"300 K": 6e+19, "600 K": 1e+20, "900 K": 2e+20}, "seebeck_coefficient_at_that_power_factor_microvolt_per_K": {"300 K": -135, "600 K": -162, "900 K": -169}, "gap_of_these_bands_eV": 1.77}, "ground_state": {"method": "r²SCAN+rVV10", "program": "dft", "energy_above_hull_meV_per_atom": 0, "magnetic_order": "none"}, "notes_on_the_results": {"notes": ["The bands have a gap of 1.77 eV, against a gap of 2.65 eV without spin–orbit coupling.", "Within 0.3 eV of their bottom, the conduction bands have minima at the zone-boundary point k = (0, 0, 1.5) (one valley). Here k is in the reciprocal axes of the conventional cell. Valleys with a barrier of under 15 meV between them count as one.", "The undoped values hang on the gap, and the coefficient above all on the assumption that electrons and holes have the same relaxation time. At 900 K they hold only for a perfect crystal, since a real one's defects can outnumber so few carriers. At 900 K the coefficient can be tens of μV/K off, since the sums count no state over 18 kT from the Fermi level. At 300 and 600 K the gap is too wide for the sums to give them.", "The values without an axis are for grains of all orientations side by side. It can conduct under 5% as well along c as it does at best, so the coefficient there is of little use."]}, "run_times": {"this_property": ["r²SCAN single point, 2 runs (3 atoms): 7 s (108 k-points) and 9 s (320 k-points) on 4 vCPUs (Intel Xeon).", "r²SCAN single point with band energies, 2 runs (3 atoms, 108 k-points): 8 s (bands at 12 k-points) and 11 s (bands at 68 k-points) on 4 vCPUs (Intel Xeon).", "r²SCAN+SOC single point with band energies, 2 runs (3 atoms, 108 k-points): 16 s (bands at 18 k-points) and 21 s (bands at 40 k-points) on 4 vCPUs (Intel Xeon).", "r²SCAN+SOC single point with band energies (3 atoms, 108 k-points, bands at 114 k-points): 6 s on 16 vCPUs (AMD EPYC).", "BoltzTraP2, band interpolation and Boltzmann transport (3 atoms, 5 bands, 140 irreducible k-points): 5 s on 4 vCPUs (AMD EPYC).", "BoltzTraP2, band interpolation and search for valleys (3 atoms, 5 bands, 140 irreducible k-points): 3 s on 4 vCPUs (AMD EPYC).", "Together these used 6.9 vCPU-minutes."]}}